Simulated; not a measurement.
{"formula": "MnPtGa", "space_group": "P6_3/mmc", "property": "relaxed structure and formation energy", "method": {"name": "r²SCAN", "program": "our DFT code", "known_error": "On magnetic metals in our tests, it missed measured formation enthalpies by 0.08 eV per atom and volumes by 2% on average. Its competing phases and elements may have used any of our builds. Put on one zero, their energies agreed within 0.13 meV per atom in nine of ten, but about one magnetic run in fifty ended in another state."}, "notes": ["A learned potential took the relaxation's first steps, and DFT finished it. No distortion of lower symmetry was looked for, except any that an order of spins or orbitals brings, so the crystal may be unstable against one.", "The values with spin–orbit coupling rest on a further run, with no atom moved and the spins started along c. All the others leave it out. In our tests on six compounds, our DFT code and VASP differed by 0.01 eV per atom on average in the coupling's effect on the formation energy.", "The hull is built from a list of measured and predicted phases of these elements, in the same method. Most of those were relaxed by a learned potential and then loosely by DFT, which in a few left the potential's cell as it was.", "In our tests the cohesive energies of 22 transition metals missed by 0.4 eV per atom on average, and a compound carries its elements' errors in proportion.", "The states at the Fermi level are averaged over about 0.1 eV.", "The formation energy is relative to antiferromagnetic δ-Mn (lower in r²SCAN than its usual form), fcc Pt and α-Ga.", "r²SCAN can give a metal moments that are too large, or that the real one lacks, and can choose the wrong order.", "r²SCAN's large moments on Mn made several metals' volumes over 5% too large in our tests."], "structure": {"cell": {"a": 4.327, "c": 5.58}, "sites": [["Mn", "2a", 0, 0, 0], ["Pt", "2c", "1/3", "2/3", 0.25], ["Ga", "2d", "1/3", "2/3", 0.75]], "relaxed_in": "r²SCAN", "before_relaxation": {"source": "a calculated one from the Open Quantum Materials Database", "space_group": "Pnma", "cell": {"a": 5.38, "b": 4.159, "c": 7.872}, "sites": [["Mn", "4c", 0.0514, 0.25, 0.2342], ["Pt", "4c", 0.195, 0.25, 0.5677], ["Ga", "4c", 0.1988, 0.25, 0.8945]]}}, "values": {"formation_energy_eV_per_atom": -0.656, "energy_above_hull_meV_per_atom": 0, "cohesive_energy_eV_per_atom": 4.57, "band_gap_eV": 0.0, "states_at_fermi_level_per_eV_per_atom": 0.3, "unenhanced_sommerfeld_coefficient_mJ_per_K2_per_mol_of_atoms": 0.71, "density_g_per_cm3": 11.74, "volume_Å3_per_atom": 15.08, "magnetic_order": "ferromagnetic", "kind_of_order_is_decided_in_this_method": true, "net_moment_μB_per_formula_unit": 4.09, "formation_energy_with_spin_orbit_eV_per_atom": -0.638, "band_gap_with_spin_orbit_eV": 0.0, "states_at_fermi_level_with_spin_orbit_per_eV_per_atom": 0.31, "dimensions_of_bonding": 3, "is_polar": false, "nearest_neighbours_Å": {"Pt–Ga": 2.5, "Mn–Mn": 2.79}, "neighbours": {"Mn": "2 Mn at 2.79 Å, 6 Pt at 2.86 Å and 6 Ga at 2.86 Å", "Pt": "5 Ga (3 at 2.50 and 2 at 2.79 Å) and 6 Mn at 2.86 Å", "Ga": "5 Pt (3 at 2.50 and 2 at 2.79 Å) and 6 Mn at 2.86 Å"}, "shortest_distances_of_other_pairs_Å": {"Pt–Pt": 3.75, "Ga–Ga": 3.75}, "lowest_mixture_of_other_formulas": [{"formula": "Mn2PtGa", "space_group": "P4/mmm", "share_of_atoms": 0.444, "formation_energy_eV_per_atom": -0.538, "structure_is_by_analogy": true}, {"formula": "PtGa2", "space_group": "Fm-3m", "share_of_atoms": 0.333, "formation_energy_eV_per_atom": -0.63, "structure_is_from": "the Materials Project"}, {"formula": "MnPt", "space_group": "P4/mmm", "share_of_atoms": 0.222, "formation_energy_eV_per_atom": -0.76, "structure_is_from": "the Materials Project"}], "energy_above_that_mixture_meV_per_atom": -38}, "measured": ["Measured at an unlisted temperature: a = 4.328 Å and c = 5.576 Å (Journal of the Less-Common Metals 99, 125, 1984; COD 1523336). The relaxed volume is the same.", "The measured magnetic order is ferromagnetic, canted, with a spin-density wave (quoted by Fecher et al., arXiv:2506.16788, 2025).", "The measured net moment is 3.3 μB per formula unit, saturated by a field of about 0.5 T along c, from 2 to 50 K, by magnetometry, on a single crystal (Dwari et al., arXiv:2505.01745, 2025).", "The measured Curie temperature is about 236 K, in a slightly Mn-rich sample, by magnetometry, on a powder (Cooley et al., Physical Review Materials, 2020).", "A real order can be non-collinear, or repeat over a longer distance than any of the few arrangements that are calculated.", "A measured moment includes the orbital part, which a calculation without spin–orbit coupling leaves out.", "Measured: saturation moment per atom 1.1 μB (single crystal, 2 K, SQUID-VSM magnetometry).", "Measured: saturation moment per atom 0.8767 μB (Ni2In type, powder, 4 K, VSM magnetometry).", "Measured: volume 15.08 Å³/atom (diffraction)."], "notes_on_the_results": {"notes": ["The crystal's relaxation began in space group Pnma with 12 atoms in the primitive cell, and ended within 0.03 Å of the higher symmetry of space group P6_3/mmc.", "Learned potentials relaxed some other structures of this formula and put them higher, and DFT didn't calculate them. The nearest is in space group F-43m, and is estimated to lie about 295 meV per atom higher.", "The relaxed crystal is itself among the listed phases, one from the Materials Project, and the Materials Project or the COD lists a sample in its space group."]}, "run_times": {"relaxation_and_ground_state": ["The learned potential PET-OMat, first guess at the structure, which DFT may not use (12 atoms): 9 s on 4 vCPUs (AMD EPYC).", "Our DFT code, r²SCAN single point, 2 runs (spin-polarised): 18 s (12 atoms, 48 k-points) and 47 s (6 atoms, 960 k-points) on 4 vCPUs (Intel Xeon).", "Our DFT code, r²SCAN single point, 20 runs (spin-polarised, light settings): from 13 s (12 atoms, 240 k-points) to 2.3 min (48 atoms, 126 k-points) on 16 vCPUs, summing to 13 min.", "Our DFT code, r²SCAN relaxation, 12 runs (spin-polarised): from 15 s (12 atoms, 504 k-points, 4 steps) to 1.8 min (24 atoms, 252 k-points, 4 steps) on 16 vCPUs, summing to 11 min.", "Our DFT code, r²SCAN single point with band energies (6 atoms, 960 k-points, bands at 382 k-points, spin-polarised): 25 s on 16 vCPUs (Intel Xeon).", "Our DFT code, r²SCAN single point with density of states (6 atoms, 240 k-points, 1,920-point k-mesh for the density of states, spin-polarised): 12 s on 16 vCPUs (Intel Xeon).", "Our DFT code, r²SCAN+SOC single point with density of states (6 atoms, 240 k-points, 1,920-point k-mesh for the density of states): 32 s on 16 vCPUs (Intel Xeon).", "Together these used 6.7 vCPU-hours."]}}